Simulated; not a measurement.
{"formula": "Cs2Tl2MgBr6", "space_group": "C2/m", "property": "effective masses", "method": {"name": "r²SCAN+rVV10 without spin–orbit coupling or phonons, as the bare bands' conductivity masses, averaged over each edge's carriers at 300 K", "program": "The DFT code and BoltzTraP2 26.3.1", "known_error": "Without spin–orbit coupling, masses in compounds of Tl, Pb, Bi, Po or At can be far off, and in our tests on two lead chalcogenides were about four times the measured ones or more."}, "notes": ["A carrier's mass is the harmonic mean over directions.", "The distance to the next band is the least at one k-point, among the states within 0.1 eV of the edge.", "Spin–orbit coupling on its heavy atoms can change the masses markedly.", "Coordinates of k are in the reciprocal axes of the conventional cell.", "The remaining notes are on the crystal's structure and ground state.", "Without spin–orbit coupling, the gap in r²SCAN+rVV10 of a halide of Tl or Pb is typically about 10% too narrow.", "With spin–orbit coupling a gap in r²SCAN+rVV10 is usually too narrow, so it needn't be nearer the real one than the gap without."], "values": {"electron_mass_mₑ": 0.71, "electron_masses_by_direction_mₑ": {"along b": 0.51, "at 16° from [101]": 0.62, "at 2° from [10−1]": 1.6}, "electron_density_of_states_mass_mₑ": 1.2, "effective_density_of_conduction_states_at_300_K_per_cm3": 3.3e+19, "conduction_bottom_at": "near k = (0.53, 0, −0.02)", "distance_to_the_next_conduction_band_eV": 0.78, "hole_mass_mₑ": 1.4, "hole_masses_by_direction_mₑ": {"along c": 1.0, "along b": 1.2, "normal to the bc plane": 3.4}, "hole_density_of_states_mass_mₑ": 2.1, "effective_density_of_valence_states_at_300_K_per_cm3": 7.8e+19, "valence_top_at": "near k = (0.31, 1, −0.01)", "distance_to_the_next_valence_band_eV": 0.33}, "structure": {"cell": {"a": 8.948, "b": 13.881, "c": 7.212, "beta": 112.76}, "sites": [["Cs", "4g", 0, 0.347, 0], ["Tl", "4h", 0, 0.1838, 0.5], ["Mg", "2a", 0, 0, 0], ["Br", "4i", 0.1648, 0, 0.7603], ["Br", "8j", 0.2093, 0.1365, 0.2339]], "relaxed_in": "r²SCAN+rVV10", "starting_structure": "a calculated one from the Alexandria database"}, "ground_state": {"method": "r²SCAN+rVV10", "program": "dft", "energy_above_hull_meV_per_atom": 91, "magnetic_order": "none"}, "run_times": {"this_property": ["r²SCAN+rVV10 single point with band energies, 5 runs (11 atoms, 24 k-points): from 7 s (bands at 42 k-points) to 22 s (bands at 320 k-points) on 16 vCPUs (Intel Xeon), summing to 92 s.", "r²SCAN+rVV10 single point with band energies (11 atoms, 24 k-points, bands at 2 k-points): 10 s on 4 vCPUs (Intel Xeon).", "BoltzTraP2, band interpolation and Boltzmann transport (11 atoms, 3 bands, 522 irreducible k-points): 4 s on 4 vCPUs (AMD EPYC).", "Together these used 25 vCPU-minutes."]}}